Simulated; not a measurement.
{"formula": "LaMgAl11O19", "space_group": "P6_3mc", "property": "refractive index and optical absorption", "method": {"name": "r²SCAN by independent particles, moved to HSE06's gap, without excitons, local fields, phonons or spin–orbit coupling", "program": "dft", "known_error": "In our tests on 54 crystals with direct gaps over 1.2 eV, it missed the refractive index measured below the gap by 3% on average, while Abbe numbers were about a quarter too high, and absorption near the edge was often only half the measured."}, "notes": ["r²SCAN misplaces the f levels of La, so the transitions from or to them are unreliable.", "The onsets share the error of HSE06's gap. In our tests on 19 crystals other than halides to which it gave over 6 eV, HSE06 missed the measured gap, mostly an edge of absorption, by 0.65 eV on average, and was usually too narrow.", "Coordinates of k are in the reciprocal axes of the conventional cell.", "The remaining notes are on the crystal's structure and ground state.", "The gap in r²SCAN is typically 20 to 30% too narrow, by our tests."], "structure": {"cell": {"a": 5.587, "c": 22.082}, "sites": [["La", "2b", "1/3", "2/3", 0.0005], ["Mg", "2b", "1/3", "2/3", 0.2759], ["Al", "2a", 0, 0, 0.252], ["Al", "2a", 0, 0, 0.4859], ["Al", "2b", "1/3", "2/3", 0.4374], ["Al", "2b", "1/3", "2/3", 0.5585], ["Al", "2b", "1/3", "2/3", 0.7233], ["Al", "6c", 0.1668, 0.8332, 0.8561], ["Al", "6c", 0.1685, 0.8315, 0.1411], ["O", "2a", 0, 0, 0.1037], ["O", "2a", 0, 0, 0.4026], ["O", "2b", "1/3", "2/3", 0.1871], ["O", "2b", "1/3", "2/3", 0.8051], ["O", "6c", 0.148, 0.852, 0.3054], ["O", "6c", 0.1566, 0.8434, 0.6983], ["O", "6c", 0.1805, 0.8195, 0.4981], ["O", "6c", 0.4935, 0.5065, 0.9002], ["O", "6c", 0.4963, 0.5037, 0.0972]], "relaxed_in": "r²SCAN", "starting_structure": "a calculated one from the Materials Project"}, "values": {"refractive_index_at_long_wavelengths": 1.72, "electronic_permittivity": 2.95, "refractive_index_at_589_nm": 1.73, "birefringence_at_long_wavelengths": 0.005, "birefringence_at_589_nm": 0.005, "abbe_number": 80, "onset_of_direct_absorption_at_1_per_μm_eV": 7.01, "onset_above_band_gap_eV": 0.14, "onset_of_direct_absorption_at_10_per_μm_eV": 7.2, "direct_absorption_at_589_nm_per_μm": 0, "efficiency_of_an_ideal_solar_cell_0.5_μm_thick_by_direct_absorption_percent": 0.0}, "measured": ["Measured on LaMgAl11O19 (hexagonal, P63/mmc): refractive index 1.769 (single crystal, in the basal plane)."], "ground_state": {"method": "r²SCAN", "program": "dft", "energy_above_hull_meV_per_atom": 0, "magnetic_order": "none"}, "notes_on_the_results": {"notes": ["Every transition is moved up by 1.82 eV, which makes the least direct gap 6.87 eV, as in HSE06. That is also its band gap.", "The transition across r²SCAN's least direct gap, at a point near k = (0.12, 0, 0), is forbidden or nearly so: its Kane energy 2|p|²/m is under 0.01 eV. The first transition at that point whose mean Kane energy is 1 eV or more lies 1.51 eV higher.", "Some polarisation reaches 1 per μm at 6.93 eV, and at 7.03 eV all of them do, a spread of 0.10 eV. By axis, it is first reached at 6.93 eV across c and 7.01 eV along c. In between, the strongest absorption falls back to 0.76 per μm, at 7.00 eV.", "Up to 14 eV, the mean ε₂, smoothed by 0.1 eV, has a peak of 2.7 at 9.8 eV."]}, "run_times": {"this_property": ["HSE06 single point with band energies (64 atoms, 16 k-points, bands at 6 k-points): 1.9 min on 16 vCPUs (AMD EPYC).", "r²SCAN single point with independent-particle optics (64 atoms, 50 k-points, 341 bands, k·p interpolation between the k-points): 78 s on 16 vCPUs (AMD EPYC).", "r²SCAN single point with independent-particle optics (64 atoms, 50 k-points, 1 k-point for the optics, 126 empty bands): 36 s on 16 vCPUs (AMD EPYC).", "Together these used 60 vCPU-minutes."]}}